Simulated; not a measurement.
{"fragment": "Ni(iPr-amd)", "formula": "NiC8H17N2", "abbreviations": {"iPr-amd": "N,N'-diisopropylacetamidinate, C8H17N2"}, "face": "NiAl(100)", "about": "Part of a network of reactions for the thermal atomic layer deposition of NiAl on itself. The slab was cut from the crystal at rev-vdW-DF2's lattice (a = 2.881 Å), and is 8.6 Å thick, with its lowest 57% of atoms held and Al outermost. In rev-vdW-DF2 its surface energy is 26% above that of the lowest face that was tried, (110), at chemical potentials midway between those of the film's equilibria with its two neighbouring solids. In rev-vdW-DF2's tests of this slab with Cl, CO and an adatom, a finer k-mesh than the energies' moved an energy of adsorption by up to 0.02 eV (1.4%), a wider cell (where the site was the same) by 0.007 eV (0.4%), and more held layers by 0.03 eV (1.9%), where the percentages are of those energies' mean size.", "method": "Plane-wave PAW DFT. rev-vdW-DF2 made the structures and vibrations, from starts that learned potentials proposed, and r²SCAN+rVV10, optB88-vdW and RPBE are single points on those structures. optB88-vdW is close kin to rev-vdW-DF2, so their agreement shows little, and RPBE has no dispersion, so it binds large fragments too weakly. A star marks what is adsorbed. Each fragment is alone in its cell on a clean face, where a film that grows is crowded and rough. Energies are electronic, with no zero-point energy unless they say so. The slab is Al72Ni54, with its lowest 72 atoms held, in a cell of 1.49 nm² by 27.5 Å, with a dipole correction. Its k-mesh is 2×2 shifted for structures and 3×3 shifted for energies, which are extrapolated from a Gaussian smearing of 0.2 eV. Each energy had a search for lower electronic states. rev-vdW-DF2's also tested for a magnet, and the other methods have spin only where it found one. Free molecules and solids were relaxed in rev-vdW-DF2 too, in cells and meshes of their own, and each method has one cutoff for them and the slab. Atoms count as bonded within 1.22 times the sum of their covalent radii plus 0.1 Å, and hollows of different stacking aren't told apart. Wavenumbers are with the slab held still, so by the reduced mass the stretch of a bond to one of its atoms is too low, by up to about half where that atom is much the lighter.", "search": "The learned potential PET-MAD relaxed 112 starts, which were made by docking it at random sites. It then tried 96 changes to the lowest. Another learned potential relaxed 144 more starts. DFT relaxed 4 of the proposed structures.", "known_errors": ["Against 9 binding energies of H, O and small molecules on Ru, Rh and Ir, derived from measurements, the mean absolute error was 0.33 eV (29% of the mean size) in rev-vdW-DF2, 0.49 (43%) in r²SCAN+rVV10, 0.33 (29%) in optB88-vdW and 0.29 (25%) in RPBE. In rev-vdW-DF2, all of them were too strong. RPBE's error is mostly that of NH₃ and two alkanes, which it binds too weakly or not at all. In rev-vdW-DF2, 7 differences between them of over 0.2 eV (0.61 on average) were 25% off, and 100% had the right sign. So rev-vdW-DF2 missed our pass mark (0.2 eV and 25%, with differences under 50% off and 85% right in sign). Trends between faces are barely tested. No measured case had a halogen, a precursor or a large ligand, or was on Mo or a compound.", "In all 26 whole reactions that were checked against tabulated enthalpies (of metal halides, carbonyls and RuO₄), all four methods put the way from the gaseous precursor to the film too far uphill, by a mean 1.6 to 1.9 eV a molecule (47% to 57% of the mean size). Their spread doesn't show this error, and how it's shared among the steps is unknown.", "A random 75 early fragments were searched again, about three times as hard and from another seed. In rev-vdW-DF2 that found a state over 0.1 eV lower (3% of a mean formation energy) in 6 of them, by at most 0.8 eV. The larger ones among them had had about 50 to 65 starts on PET-MAD, where later ones have 112."], "first_starts_that_became_something_else_on_PET-MAD": {"Ni* + iPr-amd*": 1}, "formation_energy_eV": {"reaction": "Ni(solid) + 8 CH4(g) + 2 NH3(g) → Ni(iPr-amd)* + 10.5 H2(g)", "rev-vdW-DF2": 4.05, "r²SCAN+rVV10": 4.89, "optB88-vdW": 3.78, "RPBE": 7.57, "range": "3.79 eV, 75% of their mean size (1.11 eV without RPBE)", "signs": "agree"}, "in_rev-vdW-DF2": {"bonded": "Ni to 4 Al and 1 Ni; C to 1 Al; N to 1 Al; N to 2 Al", "bonds_to_the_slab_Å": {"Ni1–Al(s)": [2.36, 2.37, 2.38, 2.42], "Ni1–Ni(s)": [2.72], "C6–Al(s)": [2.18], "N7–Al(s)": [1.96], "N18–Al(s)": [1.96, 2.11]}, "own_bonds_Å": {"C2–C6": 1.53, "Ni1–N7": 2.07, "C6–N7": 1.52, "N7–C8": 1.49, "C8–C10": 1.53, "C8–C14": 1.53, "C6–N18": 1.52, "N18–C19": 1.51, "C19–C21": 1.53, "C19–C25": 1.53}, "bader_charge_e": -3.45, "bader_charges_e": {"Ni1": -1.23, "C2": 0.02, "C6": -0.02, "N7": -1.25, "C8": 0.35, "C10": 0.01, "C14": -0.0, "N18": -1.45, "C19": 0.29, "C21": 0.01, "C25": 0.02}, "work_function_eV": {"clean": 4.24, "with_it": 3.61}, "d_band_centre_of_the_bonded_atoms_when_clean_eV": -1.96, "largest_move_of_a_slab_atom_Å": 0.2, "poses_and_their_eV_above_it_on_the_structures_mesh": [["Ni to 4 Al and 1 Ni; C to 1 Al; N to 1 Al; N to 2 Al", 0.0], ["Ni to 4 Al and 1 Ni; C to 1 Al; N to 1 Al; N to 2 Al", 0.05], ["Ni to 4 Al and 1 Ni; N to 1 Al (×2)", 0.24], ["Ni to 4 Al; N to 2 Al", 0.25]], "structure_Å": "Ni1 0.00 0.00 1.27; C2 2.34 3.36 2.94; H3 2.38 2.84 3.92; H4 1.70 4.24 3.06; H5 3.36 3.73 2.73; C6 1.88 2.49 1.77; N7 0.47 1.92 1.89; C8 -0.28 2.24 3.14; H9 0.46 2.26 3.96; C10 -1.00 3.59 3.14; H11 -1.37 3.83 4.15; H12 -0.36 4.42 2.81; H13 -1.88 3.56 2.47; C14 -1.28 1.14 3.49; H15 -1.71 1.32 4.49; H16 -2.12 1.12 2.77; H17 -0.81 0.14 3.50; N18 2.86 1.36 1.49; C19 3.47 0.58 2.62; H20 3.93 -0.29 2.10; C21 4.63 1.26 3.35; H22 4.31 1.99 4.10; H23 5.23 0.50 3.86; H24 5.30 1.78 2.63; C25 2.45 -0.01 3.60; H26 1.96 0.75 4.21; H27 2.97 -0.71 4.28; H28 1.67 -0.58 3.06; Ni(s) 0.00 -0.03 -1.45; Al(s) -0.14 2.02 0.04; Al(s) 2.04 0.05 0.06; Al(s) -2.05 -0.15 0.00; Al(s) -0.06 -2.06 0.11; Al(s) 1.95 3.82 0.06; Al(s) 3.99 1.90 -0.02"}, "run_times": ["a search for a fragment's poses with the learned potential PET-MAD (154 atoms): 1,224 s on 16 vCPUs (AMD EPYC).", "relaxations with a learned potential, and not DFT (154 atoms): 36 s on one shared H100.", "rev-vdW-DF2 relaxation of a slab, 5 runs (126 to 154 atoms): 69 to 1,643 s each on 16 vCPUs (AMD EPYC, Intel Xeon).", "rev-vdW-DF2 single point on a slab, with a search for lower electronic states, 3 runs (126 to 154 atoms): 41 to 2,318 s each on 16 vCPUs (AMD EPYC, Intel Xeon).", "r²SCAN+rVV10 single point on a slab, with a search for lower electronic states, 2 runs (126 to 154 atoms): 311 to 671 s each on 16 vCPUs (Intel Xeon).", "optB88-vdW single point on a slab, with a search for lower electronic states, 2 runs (126 to 154 atoms): 259 to 393 s each on 16 vCPUs (Intel Xeon).", "RPBE single point on a slab, with a search for lower electronic states, 2 runs (126 to 154 atoms): 128 to 196 s each on 16 vCPUs (Intel Xeon).", "rev-vdW-DF2 force constants of an adsorbate by finite differences in the DFT code, 5 runs (154 atoms): 921 to 2,800 s each on 16 vCPUs (AMD EPYC, Intel Xeon)."]}